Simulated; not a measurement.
{"formula": "IrF4", "space_group": "P2_1/c", "property": "band gap", "method": {"name": "HSE06, without phonons or spin–orbit coupling", "program": "The DFT code (and the DFT code for the ground state's spin–orbit coupling)", "known_error": "In our one test on a magnet of a 4d or 5d metal HSE06's gap was about 2 eV wider than the measured one, and in 44 magnetic insulators of 3d metals it missed by 0.7 eV on average."}, "notes": ["Whether the gap is direct is judged in the zone of the magnetic cell, which is twice as large as the crystal's primitive cell and folds its bands.", "Spin–orbit coupling, which is left out, may change this gap.", "An atomic sphere holds only a third to three quarters of a 4d or 5d ion's spin.", "The remaining notes are on the crystal's structure and ground state.", "The magnetic orders were compared without spin–orbit coupling, which is strong on Ir, and can change which is lowest.", "r²SCAN+rVV10 can choose the wrong magnetic order, or give one to a crystal that really has none."], "caution": "The crystal's structure or ground state is in some doubt; see the notes after the results.", "structure": {"cell": {"a": 5.265, "b": 4.879, "c": 5.326, "beta": 118.68}, "sites": [["Ir", "2a", 0, 0, 0], ["F", "4e", 0.1338, 0.1695, 0.3856], ["F", "4e", 0.3559, 0.6712, 0.5975]], "relaxed_in": "r²SCAN+rVV10", "starting_structure": "a calculated one from the Open Quantum Materials Database"}, "values": {"band_gap_eV": 2.05, "gap_type": "direct", "least_direct_gap_eV": 2.05, "band_gap_with_spin_orbit_eV": null, "sizes_of_the_largest_moments_within_atomic_spheres_μB": {"Ir": 0.47, "F": 0.13}}, "ground_state": {"method": "r²SCAN+rVV10", "program": "The DFT code, and the DFT code for spin–orbit coupling, in r²SCAN's locally collinear form", "energy_above_hull_meV_per_atom": 32, "band_gap_eV": 0.52, "band_gap_with_spin_orbit_eV": 0.62, "magnetic_order": "antiferromagnetic"}, "notes_on_the_results": {"notes": ["HSE06 with spin–orbit coupling isn't set up here for magnets. The change that the coupling makes in r²SCAN+rVV10 would leave a gap of 2.15 eV, but what it does to this partly filled shell there needn't hold in HSE06.", "The remaining notes are on the crystal's structure and ground state.", "Another structure of this formula, one from the Materials Project in space group Fdd2, lies 32 meV per atom below the crystal.", "Spin–orbit coupling takes the ground state's largest spin moment from 0.44 to 0.27 μB.", "The two runs' gaps are 0.64 eV with the coupling and 0.54 eV without it, and the gap that is given adds that change to the ground state's own. The spins' common axis was held where it started, and another may be lower in energy.", "With spin–orbit coupling, Ir's spin density can point many ways within each atom, and r²SCAN has no unique form for that. The run with it takes the locally collinear form, which follows the spin's direction at each point. The gap and Ir's spin can depend strongly on that choice, and on the code. The projected form, which is the DFT code's default and takes only the spin along one axis, tends to give narrower gaps, and the multicollinear form wider ones. None is known to be the most accurate."]}, "run_times": {"this_property": ["HSE06 single point with band energies (20 atoms, 32 k-points, bands at 9 k-points, spin-polarised): 86 s on 16 vCPUs (Intel Xeon)."]}}